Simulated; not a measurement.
{"formula": "Cr2XeF10", "space_group": "P-1", "property": "relaxed structure and formation energy", "method": {"name": "r²SCAN+U+rVV10 (U = 1 eV on Cr)", "program": "dft", "known_error": "On oxides and halides with a U in our tests, it missed measured formation enthalpies by 0.03 eV per atom and volumes by 2% on average; but in 131 F-rich crystals, r²SCAN+rVV10, mostly without a U, made every volume smaller than the measured one, by 6% on average. Its competing phases and elements may have used any of our builds. Put on one zero, their energies agreed within 0.13 meV per atom in nine of ten, but about one magnetic run in fifty ended in another state."}, "notes": ["A learned potential took the relaxation's first steps, and DFT finished it. No distortion of lower symmetry was looked for, except any that an order of spins or orbitals brings, so the crystal may be unstable against one.", "The values with spin–orbit coupling rest on a further run, with no atom moved and the spins started along c. All the others leave it out.", "The hull is built from a list of measured and predicted phases of these elements, in the same method. Most of those were relaxed by a learned potential and then loosely by DFT, which in a few left the potential's cell as it was.", "The energies of the metals with a U, and of O₂, F₂ and Cl₂, each have a shift that is fitted to measured formation enthalpies.", "In our tests on fluorides of Cr and Co, the method favoured the metal's higher valence by about 0.2 eV per metal atom, which bears on the energy above the hull.", "A label such as Cr1 counts that element's sites, in the structure's order.", "Our list of phases has no other structure of this formula, so none was compared.", "In our tests on five chlorides and bromides, the gap in r²SCAN with a U was up to 1.5 eV too narrow. We have tested no fluoride, whose gap may be several eV too narrow.", "r²SCAN+U+rVV10 can choose the wrong magnetic order, or give one to a crystal that really has none."], "caution": "Some of these results are doubtful; see the notes after them.", "values": {"formation_energy_eV_per_atom": -2.158, "energy_above_hull_meV_per_atom": 3, "band_gap_eV": 0.87, "gap_is_direct": false, "least_direct_gap_eV": 0.88, "density_g_per_cm3": 3.75, "volume_Å3_per_atom": 14.5, "magnetic_order": "ferrimagnetic", "kind_of_order_is_decided_in_this_method": false, "net_moment_μB_per_formula_unit": 2.0, "formation_energy_with_spin_orbit_eV_per_atom": -2.163, "band_gap_with_spin_orbit_eV": 0.87, "dimensions_of_bonding": 2, "is_polar": false, "nearest_neighbours_Å": {"Cr–F": 1.7, "Xe–F": 1.92}, "neighbours": {"Cr1, Cr2, Cr3 and Cr4": "6 F at 1.70 to 2.03 Å [CrF₆ octahedron, uneven bonds, angles 80 to 100°]", "Xe1": "2 F at 1.95 and 2.13 Å (175° apart)", "Xe2": "2 F at 1.92 and 2.19 Å (178° apart)", "F1, F2, F8, F9, F10 and F11": "2 Cr at 1.85 to 2.00 Å (133 to 156° apart)", "F3, F4, F5, F6, F7, F12, F14, F15, F17 and F18": "1 Cr at 1.70 to 1.77 Å", "F13 and F19": "1 Xe at 1.92 to 1.95 Å", "F16 and F20": "1 Cr at 1.91 to 2.03 Å and 1 Xe at 2.13 to 2.19 Å (Cr–F–Xe 129 to 133°)"}, "shortest_distances_of_other_pairs_Å": {"Cr–Cr": 3.49}, "lowest_mixture_of_other_formulas": [{"formula": "CrF3", "space_group": "R-3c", "share_of_atoms": 0.615, "formation_energy_eV_per_atom": -3.045, "structure_is_from": "the Materials Project"}, {"formula": "XeF4", "space_group": "P2_1/c", "share_of_atoms": 0.385, "formation_energy_eV_per_atom": -0.746, "structure_is_from": "the Materials Project"}], "energy_above_that_mixture_meV_per_atom": 3}, "structure": {"cell": {"a": 8.356, "b": 9.118, "c": 10.274, "alpha": 77.2, "beta": 81.11, "gamma": 87.84}, "sites": [["Cr", "2i", 0.0856, 0.3406, 0.2085], ["Cr", "2i", 0.1039, 0.7443, 0.0608], ["Cr", "2i", 0.2143, 0.2522, 0.5241], ["Cr", "2i", 0.2899, 0.0802, 0.8749], ["Xe", "2i", 0.2999, 0.8784, 0.4301], ["Xe", "2i", 0.4223, 0.4843, 0.7745], ["F", "2i", 0.0554, 0.6496, 0.926], ["F", "2i", 0.0611, 0.5635, 0.1845], ["F", "2i", 0.0674, 0.1275, 0.5109], ["F", "2i", 0.0895, 0.654, 0.6744], ["F", "2i", 0.0946, 0.3886, 0.5781], ["F", "2i", 0.1066, 0.1494, 0.2291], ["F", "2i", 0.1036, 0.8394, 0.1871], ["F", "2i", 0.1306, 0.2233, 0.9204], ["F", "2i", 0.1291, 0.9287, 0.9263], ["F", "2i", 0.2213, 0.3493, 0.3395], ["F", "2i", 0.2154, 0.1389, 0.7056], ["F", "2i", 0.2541, 0.3927, 0.0827], ["F", "2i", 0.262, 0.6787, 0.4023], ["F", "2i", 0.3068, 0.7059, 0.0277], ["F", "2i", 0.3375, 0.0457, 0.0348], ["F", "2i", 0.3617, 0.0925, 0.4596], ["F", "2i", 0.405, 0.3306, 0.5222], ["F", "2i", 0.4259, 0.9627, 0.806], ["F", "2i", 0.4099, 0.7003, 0.7382], ["F", "2i", 0.4452, 0.2393, 0.8161]], "relaxed_in": "r²SCAN+U+rVV10 (U = 1 eV on Cr)", "before_relaxation": {"source": "a calculated one from the Materials Project", "space_group": "P-1", "cell": {"a": 8.916, "b": 9.545, "c": 10.831, "alpha": 75.79, "beta": 81.65, "gamma": 88.12}, "sites": [["Cr", "2i", 0.0823, 0.3383, 0.211], ["Cr", "2i", 0.1001, 0.7422, 0.0582], ["Cr", "2i", 0.2088, 0.2493, 0.5265], ["Cr", "2i", 0.2817, 0.0841, 0.8756], ["Xe", "2i", 0.3019, 0.8816, 0.4349], ["Xe", "2i", 0.4227, 0.4835, 0.7782], ["F", "2i", 0.0467, 0.6585, 0.9258], ["F", "2i", 0.0573, 0.561, 0.1779], ["F", "2i", 0.0647, 0.1264, 0.5224], ["F", "2i", 0.0886, 0.6556, 0.6817], ["F", "2i", 0.0968, 0.3842, 0.5762], ["F", "2i", 0.1014, 0.1499, 0.2375], ["F", "2i", 0.1102, 0.8284, 0.1823], ["F", "2i", 0.1241, 0.2165, 0.9202], ["F", "2i", 0.1342, 0.9284, 0.929], ["F", "2i", 0.2066, 0.3437, 0.3448], ["F", "2i", 0.2157, 0.1436, 0.7084], ["F", "2i", 0.2466, 0.3874, 0.0927], ["F", "2i", 0.2756, 0.6846, 0.4032], ["F", "2i", 0.293, 0.7004, 0.0264], ["F", "2i", 0.3318, 0.0496, 0.0307], ["F", "2i", 0.3489, 0.0908, 0.4693], ["F", "2i", 0.3918, 0.3278, 0.5192], ["F", "2i", 0.4188, 0.9744, 0.8115], ["F", "2i", 0.4217, 0.6997, 0.7407], ["F", "2i", 0.4301, 0.2446, 0.8203]]}}, "measured": ["Measured at an unlisted temperature: a = 8.551 Å, b = 9.221 Å, c = 10.438 Å, α = 76.02°, β = 81.36° and γ = 88.08° (Inorganic Chemistry, 1998; COD 4322836). The relaxed volume is 4.5% smaller. In the measured cell, the relaxed fractional coordinates put every atom within 0.14 Å of its measured place."], "notes_on_the_results": {"notes": ["Through their 6 F, Cr1 and Cr4 each share corners with 3 Cr (Cr–F–Cr 133 to 156°). Through its 6 F, Cr2 shares corners with 4 Cr (Cr–F–Cr 134 to 143°). Through its 6 F, Cr3 shares corners with 2 Cr (Cr–F–Cr 133 to 156°). That count leaves out Xe.", "The strongest bonds, judged by their lengths, form layers, and the shortest contact between those is F–F at 2.74 Å.", "The formation energy is relative to Cr's fitted energy, Xe atoms and F₂'s fitted energy.", "The relaxed crystal is itself among the listed phases, one from the Materials Project, and the Materials Project or the COD lists a sample in its space group.", "The magnetic order is undecided, since the lowest states are too close to rank with confidence.", "Occupations of the d shells' natural orbitals, out of 1 for each spin, with U = 1 eV on Cr: Cr1, majority 0.96 × 2, 0.37, 0.33, 0.27 and minority 0.30, 0.24, 0.22, 0.15, 0.13; Cr2, majority 0.96 × 2, 0.36, 0.31, 0.29 and minority 0.29, 0.26, 0.21, 0.15, 0.14; Cr3, majority 0.96 × 2, 0.37, 0.33, 0.27 and minority 0.30, 0.24, 0.23, 0.15, 0.14; Cr4, majority 0.96 × 2, 0.36, 0.33, 0.28 and minority 0.30, 0.25, 0.21, 0.15, 0.13.", "The electrons with a U may settle in several states, and this is the lowest that a search found in this cell.", "The band gap runs from the top of the valence bands at the zone-boundary point k = (0.5, 0.5, 0) in the minority spin to the bottom of the conduction bands at the zone-boundary point k = (0, 0, 0.5) in the other. The least direct gap within one spin lies at the zone-boundary point k = (0, 0.5, 0). Here k is in the reciprocal axes of the conventional cell."]}, "run_times": {"relaxation_and_ground_state": ["The learned potential PET-OMat, first guess at the structure, which DFT may not use (52 atoms): 18 s on 4 vCPUs (AMD EPYC).", "r²SCAN+U+rVV10 single point, 56 runs: from 10 s (52 atoms, 8 k-points, spin-polarised, light settings) to 96 s (52 atoms, 64 k-points, spin-polarised) on 16 vCPUs, summing to 37 min.", "r²SCAN+U+rVV10 search for the lowest filling of the orbitals, 2 runs (52 atoms, 4 k-points, spin-polarised, light settings): 45 s to 5.3 min each on 16 vCPUs (Intel Xeon).", "r²SCAN+U+rVV10 relaxation, 5 runs (spin-polarised): from 63 s (52 atoms, 30 k-points, 2 steps) to 3.3 min (104 atoms, 24 k-points, 6 steps) on 16 vCPUs, summing to 12 min.", "r²SCAN+U+rVV10 single point with band energies, 3 runs (52 atoms, spin-polarised): from 40 s (18 k-points, bands at 18 k-points) to 2.7 min (48 k-points, bands at 118 k-points) on 16 vCPUs (AMD EPYC), summing to 5.0 min.", "r²SCAN+U+rVV10+SOC single point with band energies (52 atoms, 18 k-points, bands at 18 k-points): 2.5 min on 16 vCPUs (AMD EPYC).", "Together these used 17 vCPU-hours."]}}